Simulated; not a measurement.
{"formula": "ZrSn2F8", "space_group": "C2/m", "property": "spin–orbit splittings at the band edges", "method": {"name": "r²SCAN with spin–orbit coupling", "program": "dft", "known_error": "In our tests on 11 semiconductors with no atom heavier than tellurium, r²SCAN's split-off energies were typically 5% under the measured ones (in Carrier and Wei, arXiv:cond-mat/0403409), while its gaps are usually too narrow, and its spin splittings have had only one test against measurement (Sakano et al., arXiv:1205.3005)."}, "notes": ["The bands, and so the gap, were made self-consistent with spin–orbit coupling, with no atom moved.", "The crystal has an inversion, which with time reversal keeps every level twofold, so no band's spins are split.", "Coordinates of k are in the reciprocal axes of the conventional cell.", "The remaining notes are on the crystal's structure and ground state.", "The gap of a halide in r²SCAN+rVV10 is typically 25 to 35% too narrow, by our tests."], "values": {"r²SCAN_gap_without_the_coupling_eV": 4.17, "r²SCAN_gap_with_the_coupling_eV": 4.14, "valence_top_at": "near k = (0.99, 0.39, −0.47)", "conduction_bottom_at": "Γ", "valence_spin_splitting_meV": 0, "valence_spin_splitting_coefficient_α_eV_Å": 0, "conduction_spin_splitting_meV": 0, "conduction_spin_splitting_coefficient_α_eV_Å": 0}, "structure": {"cell": {"a": 14.858, "b": 3.859, "c": 5.583, "beta": 112}, "sites": [["Zr", "2a", 0, 0, 0], ["Sn", "4i", 0.3248, 0, 0.3523], ["F", "4i", 0.0959, 0, 0.3922], ["F", "4i", 0.1278, 0, 0.9545], ["F", "4i", 0.2803, 0, 0.6779], ["F", "4i", 0.5013, 0, 0.7978]], "relaxed_in": "r²SCAN+rVV10", "starting_structure": "a calculated one from the Alexandria database"}, "ground_state": {"method": "r²SCAN+rVV10", "program": "dft", "energy_above_hull_meV_per_atom": 75, "magnetic_order": "none"}, "notes_on_the_results": {"notes": ["Without the coupling, neither edge is a threefold level that lies clear of the other bands, so no split-off energy is given.", "The remaining notes are on the crystal's structure and ground state.", "Another structure of this formula, one from Alexandria in space group C2/m too but with its atoms arranged differently, lies 26 meV per atom below the crystal."]}, "run_times": {"this_property": ["r²SCAN single point, 2 runs (11 atoms): 5 s (64 k-points) and 17 s (315 k-points) on 4 vCPUs (AMD EPYC).", "r²SCAN single point with band energies (11 atoms, 64 k-points, bands at 147 k-points): 9 s on 16 vCPUs (AMD EPYC).", "r²SCAN single point with band energies, 2 runs (11 atoms, 64 k-points): 7 s (bands at 20 k-points) and 7 s (bands at 15 k-points) on 4 vCPUs (AMD EPYC).", "r²SCAN+SOC single point with band energies (11 atoms, 64 k-points, with a search for the band edges over many further k-points): 10 s on 16 vCPUs (AMD EPYC).", "Together these used 7.5 vCPU-minutes."]}}